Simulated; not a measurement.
{"property": "how strain changes a hop's barrier", "host": "fluorite-type CaF2", "formula": "CaF2", "defect": "an interstitial Be", "symbol": "Be_i", "method": "Plane-wave PAW DFT, in a supercell of 120 sites with one k-point away from Γ, Gaussian smearing of 0.01 eV and no symmetry, at 0 K and without vibrations, dispersion or spin–orbit coupling. The starts are the lowest form and the highest saddle of the lowest path for long-range travel that a search with elastic bands had found in r²SCAN, without strain and with an older build. r²SCAN relaxed the atoms to 0.005 eV/Å without strain, and to 0.01 at each strain of the series. The saddle, to twice those forces, came from a minimum-mode search that tested its curvature and order once but not its ends, and was mostly followed by relaxations across that mode and our own Newton steps along it. HSE06 and PBEsol each moved the atoms again, without strain. Each method has its own lattice and elastic constants, and its cutoff's middle is 570 eV in r²SCAN, 510 eV in HSE06 and 510 eV in PBEsol. Each relaxed cell was searched for lower electronic states. A strained one starts from the unstrained structure and magnetic order, so another form may come lower under strain. Dipoles come from the stress less the perfect supercell's, averaged over the defect's own symmetry. Charged formation energies have Kumagai and Oba's correction, with r²SCAN's static permittivity and its slope in the strain. Their dipoles take the band edge's own slope, in place of the program's estimated offset. A barrier is a plain difference of energies.", "known_error": "This kind missed its check against measurements. The main methods missed five measured migration volumes, all small, by 93% of their mean size on average. Only one was in a host with a gap, germanium, where r²SCAN has the right sign but over twice the size. No saddle's anisotropy was checked. A migration volume can depend on the supercell's size, mostly in oxides and Ge. In r²SCAN a larger supercell changed 13 of 77 migration volumes by over 10% and 0.5 Å³, with a median of 19% among those. Ten of them were among the 32 in oxides, and two among the five in Ge.", "definitions": "Strain and stress are positive in tension. The conventional cell's a lies along x and its b in the plane of x and y, and tensors are listed as xx, yy, zz, yz, xz and xy. The elastic dipole is minus the formation energy's slope in the strain, with the atoms' chemical potentials fixed. The relaxation volume is that energy's slope in the pressure, where 1 Å³ is 6.24 meV/GPa. It's the crystal's change of volume at a fixed number of sites. An atom's listed neighbours are only its nearest, and may leave out bonds that are over about a tenth longer. A charged defect's values depend on where its electrons go, and have the Fermi level tied to the valence band's top unless they name the conduction band. Where a strain splits either edge, dipoles and slopes take its mean. The barrier is the saddle's energy over the lowest form's, which needn't lie beside it, and leaves out the defect's formation. The migration dipole is the saddle's less the mean over the lowest form's orientations, and a positive migration volume means that pressure raises the barrier. Under biaxial strain the crystal is a film on the named plane with a free face, and under uniaxial stress a bar along the named direction with free sides, both by linear elasticity. Slopes are for the printed orientation under each equivalent plane or direction. The series takes at each sign the one that lowers the energy most, as if the defect could turn, and does so for the form and the saddle separately, so it gives the easiest copy of this hop, which needn't be enough for long-range travel. The barrier's slopes hold only while a strain splits the lowest form's orientations by less than kT.", "notes": ["Another form lay within 0.15 eV of the lowest, and could fall below it under strain.", "This charge needn't be the stable one at a given Fermi level."], "host_crystal": {"space_group": "Fm-3m", "a_b_c_Å": {"r²SCAN": [5.438, 5.438, 5.438], "HSE06": [5.468, 5.468, 5.468], "PBEsol": [5.42, 5.42, 5.42]}, "volume_per_atom_Å3": {"r²SCAN": 13.4, "HSE06": 13.62, "PBEsol": 13.27}, "bulk_modulus_GPa": {"r²SCAN": 89, "HSE06": 83, "PBEsol": 86}, "elastic_constants_in_r²SCAN_GPa": {"C11": 172, "C12": 48, "C44": 35}, "band_gap_eV": {"r²SCAN": 8.03, "HSE06": 9.34, "PBEsol": 7.24}, "gap_under_pressure_meV_per_GPa": {"r²SCAN": 67.1, "HSE06": 76.0, "PBEsol": 67.5}}, "lowest_form": {"charge": 2, "net_spin_μB": 0, "structure_in_r²SCAN": {"point_group_within_0.1_Å": "3m", "in_words": "One Be lies between the sites, with 4 F at 1.52 to 1.54 Å. The host's other largest moves are F by 0.73 Å, F by 0.71 Å, F by 0.71 Å and Ca by 0.37 Å.", "nearest_atoms_Å": ["Be 0.00 0.00 0.00", "F 0.89 -0.85 0.89", "F 0.43 1.41 0.43", "F -1.40 -0.45 0.44", "F 0.44 -0.45 -1.40", "Ca -0.71 -2.46 -0.71"]}, "Bader_charges_and_volumes_in_r²SCAN": "Be +1.77 e and 1.3 Å³; the perfect host's Ca +1.69 e and 11.3 Å³; the perfect host's F -0.85 e and 14.4 Å³", "elastic_dipole_eV": {"r²SCAN": [12.5, 12.5, 12.5, 1.3, -1.3, 1.3], "HSE06": [12.3, 12.3, 12.3, 1.3, -1.3, 1.3], "PBEsol": [12.4, 12.4, 12.4, 1.2, -1.2, 1.2]}, "relaxation_volume_Å3": {"r²SCAN": 22.4, "HSE06": 23.6, "PBEsol": 22.9}, "relaxation_volume_with_the_Fermi_level_at_the_conduction_band_Å3": {"r²SCAN": 43.9, "HSE06": 48.0, "PBEsol": 44.6}}, "saddle": {"charge": 2, "net_spin_μB": 0, "structure_in_r²SCAN": {"point_group_within_0.1_Å": "m", "in_words": "One Be has 3 F at 1.44 to 1.46 Å and 1 Ca at 2.54 Å, and lies 0.84 Å from a site of F, which in the perfect crystal has 4 neighbours at a mean 2.35 Å. One F has 1 Be at 1.44 Å and 3 Ca at 2.33 to 2.47 Å, and lies 0.73 Å from a site of F, which in the perfect crystal has 4 neighbours at a mean 2.35 Å. The host's other largest moves are F by 0.77 Å, F by 0.77 Å, Ca by 0.63 Å and F by 0.43 Å.", "nearest_atoms_Å": ["F 0.12 -0.50 0.50", "Be -0.12 0.50 -0.50", "F -0.30 1.89 -0.07", "F -0.29 0.09 -1.89", "Ca -1.69 -1.55 1.53", "Ca 1.26 -1.74 -1.28", "Ca 1.26 1.29 1.75", "Ca -2.15 1.57 -1.58", "F -2.61 0.00 -0.03"]}, "Bader_charges_and_volumes_in_r²SCAN": "Be +1.77 e and 1.4 Å³; F -0.88 e and 12.4 Å³", "elastic_dipole_eV": {"r²SCAN": [11.2, 13.2, 13.2, -0.5, 2.6, -2.6], "HSE06": [11.0, 13.2, 13.2, -0.2, 2.4, -2.4], "PBEsol": [11.0, 13.2, 13.2, -0.2, 2.3, -2.3]}, "relaxation_volume_Å3": {"r²SCAN": 22.4, "HSE06": 23.9, "PBEsol": 23.2}, "relaxation_volume_with_the_Fermi_level_at_the_conduction_band_Å3": {"r²SCAN": 44.0, "HSE06": 48.3, "PBEsol": 44.8}}, "hop": {"largest_moves_between_its_ends": "Be by (-1.1, -0.4, 0.4) Å, F by (0.9, 0.0, 0.0) Å and F by (0.7, -0.3, 0.3) Å", "barrier_eV": {"r²SCAN": 0.9, "HSE06": 0.91, "PBEsol": 0.89}, "migration_dipole_eV": {"r²SCAN": [-1.3, 0.7, 0.7, -0.5, 2.6, -2.6], "HSE06": [-1.3, 0.9, 0.9, -0.2, 2.4, -2.4], "PBEsol": [-1.4, 0.8, 0.8, -0.2, 2.3, -2.3]}, "migration_volume_Å3": {"r²SCAN": 0.1, "HSE06": 0.3, "PBEsol": 0.2}, "slopes_of_the_barrier": {"meV_per_%_of_biaxial_strain": {"(0 0 1), (0 1 0)": {"r²SCAN": 10, "HSE06": 9, "PBEsol": 10}, "(1 0 0)": {"r²SCAN": -22, "HSE06": -24, "PBEsol": -25}}, "meV_per_%_of_strain_under_uniaxial_stress": {"[1 1 0], [1 0 -1]": {"r²SCAN": 42, "HSE06": 38, "PBEsol": 37}, "[1 -1 0], [1 0 1]": {"r²SCAN": -36, "HSE06": -33, "PBEsol": -32}, "[0 1 1]": {"r²SCAN": 1, "HSE06": -3, "PBEsol": -3}, "[0 1 -1]": {"r²SCAN": -13, "HSE06": -9, "PBEsol": -10}}}, "classical_rates_with_an_assumed_prefactor_of_1e13_per_s": {"at_400_°C": {"log10_of_hops_per_s": {"r²SCAN": 6.3, "HSE06": 6.2, "PBEsol": 6.3}, "factor_at_1_GPa_of_pressure": {"r²SCAN": 0.99, "HSE06": 0.97, "PBEsol": 0.98}, "range_of_the_methods_in_decades": 0.1}}}, "agreement_of_the_methods": "Each of the defect's volumes and slopes has 3 methods. Of the 9 that aren't close to zero, they agree on every sign, and their range is a median 9% of the largest size.", "series_in_r²SCAN": {"hydrostatic_pressure": {"volume_change_%": [-1.5, 0.0, 1.5], "pressure_GPa": [1.39, 0.0, -1.29], "lowest_form": {"mean_distance_from_Be_to_its_4_nearest_F_Å": [1.534, 1.535, 1.535]}, "saddle": {"mean_distance_from_Be_to_its_3_nearest_F_Å": [1.453, 1.454, 1.454]}, "barrier_eV": [0.897, 0.897, 0.896]}, "biaxial_strain_on_(0 0 1)_unless_another_is_named": {"strain_%": [-2.0, -1.0, 0.0, 1.0, 2.0], "stress_GPa": [-4.1, -1.99, 0.0, 1.87, 3.64], "volume_change_per_unit_strain": 1.44, "lowest_form": {"mean_distance_from_Be_to_its_4_nearest_F_Å": [1.533, 1.534, 1.535, 1.535, 1.535]}, "saddle": {"plane": ["(0 0 1)", "(0 0 1)", null, "(1 0 0)", "(1 0 0)"], "mean_distance_from_Be_to_its_3_nearest_F_Å": [1.453, 1.453, 1.454, 1.455, 1.458]}, "barrier_eV": [0.883, 0.891, 0.897, 0.874, 0.851]}, "uniaxial_stress_along_[1 1 0]_unless_another_is_named": {"strain_%": [-1.0, 0.0, 1.0], "stress_GPa": [-1.04, 0.0, 1.02], "volume_change_per_unit_strain": 0.38, "lowest_form": {"direction": ["[1 -1 0]", null, "[1 1 0]"], "mean_distance_from_Be_to_its_4_nearest_F_Å": [1.534, 1.535, 1.534]}, "saddle": {"direction": ["[1 1 0]", null, "[1 -1 0]"], "mean_distance_from_Be_to_its_3_nearest_F_Å": [1.453, 1.454, 1.454]}, "barrier_eV": [0.876, 0.897, 0.879]}}, "run_times": ["r²SCAN relaxation and search for lower states of the perfect supercell, in the DFT code (120 atoms): 142 s on 8 vCPUs (AMD EPYC).", "r²SCAN relaxation and search for lower states, in the DFT code (121 atoms): 179 s on 8 vCPUs (AMD EPYC 9755).", "r²SCAN relaxations and searches for lower states under strain of the perfect supercell, in the DFT code, 5 runs (120 atoms): 189 to 354 s each on 8 vCPUs (AMD EPYC).", "r²SCAN relaxations and searches for lower states under strain, in the DFT code (121 atoms): 995 s on 8 vCPUs (AMD EPYC 9755).", "r²SCAN saddle search and search for lower states, in the DFT code (121 atoms): 773 s on 8 vCPUs (AMD EPYC 9755).", "r²SCAN saddle searches and searches for lower states under strain, in the DFT code (121 atoms): 1,636 s on 8 vCPUs (AMD EPYC 9755).", "HSE06 relaxation and search for lower states of the perfect supercell, in the DFT code (120 atoms): 22 s on one H200.", "HSE06 relaxation and search for lower states, in the DFT code (121 atoms): 22 s on one H100.", "HSE06 saddle search and search for lower states, in the DFT code (121 atoms): 26 s on one H100.", "PBEsol relaxation and search for lower states of the perfect supercell, in the DFT code (120 atoms): 75 s on 8 vCPUs (AMD EPYC).", "PBEsol relaxation and search for lower states, in the DFT code (121 atoms): 118 s on 8 vCPUs (AMD EPYC 9755).", "PBEsol saddle search and search for lower states, in the DFT code (121 atoms): 126 s on 8 vCPUs (AMD EPYC 9755)."]}